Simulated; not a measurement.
{"subject": "Segregation of Ti in place of Ni to the coincidence interface of Si-terminated NiSi2(111) with O-terminated α-quartz SiO2(0001)", "series": ["Guests in place of Ni at the coincidence interface of Si-terminated NiSi2(111) with O-terminated α-quartz SiO2(0001), in which the guest changes", "Ti in place of Ni at the interfaces of NiSi2 (fluorite), in which the other material or the faces that meet changes"], "method": "Plane-wave PAW r²SCAN, at a cutoff of 540 eV, with no spin–orbit coupling, zero-point energy or entropy. The periodic cell has 179 sites and one guest for every 0.88 nm² of the interface, 10.1 Å from its images. Its size is fixed, and its second interface, whose atoms are held, is 16.6 Å away across the NiSi2. The learned potential PET-MAD proposed forms at the interface from 40 starts. r²SCAN relaxed 5 of those forms, mostly the likeliest to be lowest. The perfect crystal, in a cell of 96 sites, was searched likewise. Throughout, the perfect crystal included, the guest replaces one Ni atom. It may prefer another sort of site, which isn't compared here. A guest beside a vacancy wasn't tried, and a large one may lie lower there. Nor was it tried on the sites of the SiO2 or inside that, where it may lie lower. Relaxations ran to 0.015 eV/Å, looser than the program's default, on 4 k-points with a Gaussian smearing of 0.25 eV. Each energy is a single point on 24 k-points, at a smearing of 0.15 eV, with a search for lower electronic states, extrapolated to no smearing. In those the program solves a few k-points and interpolates to the rest, which isn't its default, and the search's trials take a coarser mesh. The other cells' meshes are about as dense. The other methods are such single points on r²SCAN's lowest structures, scaled to their own volume of NiSi2: PBEsol (510 eV, lengths × 1.0007) and RPBE (510 eV, lengths × 1.0174). Neighbours are an element's atoms up to 1.25 times as far as its nearest. A Bader charge is left out where the program warned that the basins are ill-defined. A segregation energy is a form's energy less that of the guest's lowest form in the perfect crystal, so a negative one means that the interface binds it. Whether the guest would dissolve or precipitate isn't tested.", "known_errors": "In our tests on 6 cases at interfaces, twice the area moved the lowest segregation energy by 0.04 eV on average (8% of the mean size, and at most 0.11 eV), and the change in the work of separation by 0.07 eV on average (8% of the mean size, and at most 0.18 eV). Harder searches on other potentials found a form over 0.05 eV lower, in the bulk or at the interface, in none of 20 random cases, and on the faces in 4 of 20. None of those tests had a compound wire or SiO2. ", "lab_check": "Too few measurements could be compared to pass or fail our segregation energies at interfaces. Against the only one, a loosely measured enthalpy at Al's interface with Al₂O₃, r²SCAN bound the guest too weakly, by 57% of the measured size.", "clean_interface": {"method": "r²SCAN", "surface_cells_of_wire_and_partner": [7, 4], "angle_between_their_shortest_lattice_vectors_deg": 19.1, "wire_strain_percent": 0, "partner_principal_strains_percent": [2.4, 2.4], "wire_thickness_A": 16.6, "partner_thickness_A": 10.9, "wire_atoms_in_a_full_layer": 21, "wire_atoms_added_at_the_interface": 6, "wires_outer_layers": [{"atoms": 27, "spacing_from_the_partners_first_layer_A": 3.17}], "pairs_across_the_interface": {"Ni-O": {"shortest_A": 3.16}, "Ni-Si": {"shortest_A": 3.82}, "Si-O": {"shortest_A": 1.61, "within_2.12_A": {"pairs_per_nm2": 9.1, "mean_A": 1.64}}, "Si-Si": {"shortest_A": 3.04}}, "a_layer_of_the_wire": "It has 3 planes, over which its values are means. The outermost plane is 1.77 Å from the partner's first layer.", "work_of_separation_J_m2": 5.64, "parted_face": "The faces keep the interface's own arrangement or number of atoms, so they aren't both perfect.", "work_of_adhesion_against_a_perfect_face_J_m2": 4.92, "work_of_parting_one_layer_within_the_wire_J_m2": 2.64, "bonds_that_the_partners_bare_face_formed_A": {"O-O": [1.61, 1.61, 1.61, 1.62]}, "partner": "Every layer of it has distorted, by 0.22 to 0.83 Å.", "found_by": "learned potentials' searches over translations and the number of the wire's formula units, with the lowest forms relaxed in r²SCAN. The orientation and termination were chosen, and the interface was kept sharp.", "antisites": "The clean interface already has Ni on a site of the crystal's Si (4.9 Å from the plane). Sites here are named by their atoms in the clean cell. So a guest or vacancy in such an atom's place is really on the other sublattice, and its binding includes that antisite's removal, while the other element in its place restores the crystal's order."}, "doubts": ["Some of these results are doubtful; see the notes after them."], "in_the_perfect_crystal": [{"form": "off its site, with one Ni site left empty 2.6 Å away", "r²SCAN": {"site_without_the_guest": {"neighbours": "8 Si at a mean 2.33 Å", "Voronoi_volume_A3": 11.0}, "guest_off_that_site_A": 2.62, "guest_to_neighbours_A": {"Si": [2.44, 2.44, 2.44, 2.44, 2.49, 2.49, 2.49, 2.49], "Ni": [2.79, 2.79, 2.79, 2.79, 2.8]}, "guest_Voronoi_volume_A3": 11.6, "largest_move_of_the_host_A": 0.15, "guest_Bader_charge_e": 1.1}}], "at_the_interface": [{"form": "in place of Ni, 1.3 Å from the plane", "such_places_per_nm2": 1.14, "r²SCAN": {"site_without_the_guest": {"neighbours": "6 Si at a mean 2.35 Å and 3 Ni at a mean 2.62 Å", "Voronoi_volume_A3": 13.1}, "guest_off_that_site_A": 0.58, "guest_to_neighbours_A": {"O": [2.37, 2.54], "Si": [2.45, 2.49, 2.5, 2.61, 2.7, 2.79, 3.04], "Ni": [2.7, 2.74, 2.95]}, "guest_Voronoi_volume_A3": 13.7, "largest_move_of_the_host_A": 0.83, "guest_Bader_charge_e": 1.37, "segregation_energy_eV": -1.95}}, {"form": "off its site, 0.9 Å from the plane, with one Ni site left empty 2.6 Å away", "such_places_per_nm2": 1.14, "r²SCAN": {"site_without_the_guest": {"neighbours": "7 Si at a mean 2.34 Å and 2 Ni at a mean 2.56 Å", "Voronoi_volume_A3": 11.5}, "guest_off_that_site_A": 2.61, "guest_to_neighbours_A": {"O": [2.35, 2.68], "Si": [2.44, 2.56, 2.59, 2.59, 2.67, 2.71, 2.73], "Ni": [2.87, 2.87]}, "guest_Voronoi_volume_A3": 14.9, "largest_move_of_the_host_A": 0.26, "guest_Bader_charge_e": 1.32, "segregation_energy_eV": -0.69}}, {"form": "in place of Ni, 2.9 Å from the plane (the roomiest site)", "such_places_per_nm2": 1.14, "r²SCAN": {"site_without_the_guest": {"neighbours": "7 Si at a mean 2.33 Å", "Voronoi_volume_A3": 13.3}, "guest_off_that_site_A": 0.52, "guest_to_neighbours_A": {"Si": [2.42, 2.46, 2.48, 2.56, 2.61, 2.62, 2.69], "Ni": [3.31, 3.48, 3.93, 4.07, 4.07]}, "guest_Voronoi_volume_A3": 17.4, "largest_move_of_the_host_A": 0.45, "segregation_energy_eV": -0.55}}, {"form": "in place of Ni, 2.3 Å from the plane", "such_places_per_nm2": 1.14, "r²SCAN": {"site_without_the_guest": {"neighbours": "7 Si at a mean 2.32 Å", "Voronoi_volume_A3": 12.5}, "guest_off_that_site_A": 0.82, "guest_to_neighbours_A": {"Si": [2.48, 2.48, 2.48, 2.58, 2.65, 2.67, 2.7], "O": [2.88], "Ni": [3.24, 3.31, 4.05]}, "guest_Voronoi_volume_A3": 16.0, "largest_move_of_the_host_A": 0.58, "guest_Bader_charge_e": 1.24, "segregation_energy_eV": -0.5}}, {"form": "in place of Ni, 2.5 Å from the plane (the tightest site)", "such_places_per_nm2": 1.14, "r²SCAN": {"site_without_the_guest": {"neighbours": "8 Si at a mean 2.33 Å", "Voronoi_volume_A3": 11.1}, "guest_off_that_site_A": 0.76, "guest_to_neighbours_A": {"Si": [2.41, 2.41, 2.44, 2.52, 2.59, 2.61, 2.66, 2.69, 2.97], "Ni": [3.13, 3.2]}, "guest_Voronoi_volume_A3": 14.9, "largest_move_of_the_host_A": 0.53, "guest_Bader_charge_e": 1.18, "segregation_energy_eV": -0.07}}], "lowest_form": {"segregation_energy_eV": {"r²SCAN": -1.95, "PBEsol": -1.6, "RPBE": -1.41}, "agreement": "The methods agree on the sign. In r²SCAN, PBEsol and RPBE the interface binds the guest. They span 0.54 eV, or 28% of the largest."}, "cohesion": {"method": "The cell is parted between its two materials by 13 Å of vacuum, with a dipole correction, and relaxed. The change in the work of separation is the guest's energy on the faces less that in its lowest form at the interface (Rice and Wang's measure), so a positive one strengthens it and a negative one embrittles it. This is ideal brittle parting, with no plasticity, and it matters only as far as the guest gathers there. r²SCAN relaxed 1 of the potential's forms on the faces. The two materials stay joined at the cell's second interface.", "lab_check": "This sort missed its lab check, of the sign of a guest's effect on adhesion. With the guest in the lowest form that counted on either face, r²SCAN (in some cases r²SCAN+rVV10) had the right sign in 12 of 13 cases where it lowers a measured adhesion, and in 6 of 11 where it raises one (3 of 11 before we found values on oxides' faces unsound, and stopped counting them). With the guest kept on the wire's face those were 9 of 13 and 9 of 11. Most of the measurements are loose, and a bare face can be far more reactive than a real one.", "doubts": ["The bare oxygen-rich face is far more reactive than a real one, and the lowest way of pairing its oxygens wasn't searched for."], "with_the_guest_on_the_face_of_the_wire": {"form": "in place of Ni, 0.7 Å beneath the outermost plane of the face of NiSi2, though open to the vacuum", "r²SCAN": {"site_without_the_guest": {"neighbours": "6 Si at a mean 2.39 Å and 3 Ni at a mean 2.56 Å", "Voronoi_volume_A3": 14.8}, "guest_off_that_site_A": 0.5, "guest_to_neighbours_A": {"Si": [2.42, 2.5, 2.51, 2.52, 2.64, 2.75, 2.75], "Ni": [2.71, 2.79, 2.95]}, "largest_move_of_the_host_A": 0.27, "guest_Bader_charge_e": 1.3, "change_in_work_function_eV": -0.34, "segregation_energy_eV": -3.15}, "change_in_work_of_separation_eV_per_guest": {"r²SCAN": -1.2, "PBEsol": -1.02, "RPBE": -1.09}, "at_this_coverage": {"r²SCAN": {"J_m2": -0.22, "percent_of_the_clean_work": -3.9}}, "agreement": "The methods agree on the sign. In r²SCAN, PBEsol and RPBE it lowers the work of this parting, which may not be the easiest. They span 0.18 eV, or 15% of the largest."}, "with_the_guest_on_the_face_of_the_other_material": "No value is given. That parting may be the easier one.", "notes_on_the_results": {"doubts": ["The clean NiSi2 parts more easily within itself, so this isn't where the joint would break, and its own atoms may also gain by staying on the other face."]}}, "structure": {"about": "The lowest form at the interface, relaxed in r²SCAN, in Å, from the guest outwards. The interface is normal to z.", "cell": [[9.52, 3.298, 0.0], [-7.616, 6.596, 0.0], [-0.195, -0.336, 27.53]], "atoms": "Ti 0.00 0.00 0.00; O 0.30 1.60 1.72; Si -0.97 -1.80 1.35; Si 1.84 1.20 -1.16; Si -0.17 -2.21 -1.14; O 1.83 -0.50 1.69; Si -2.19 1.11 -0.86; Ni -0.19 2.26 -1.46; Si -0.24 0.25 -2.68; Ni 1.67 -0.99 -1.94; Si -0.59 2.63 0.72; Ni -2.06 -1.00 -1.86; Si 1.21 0.64 2.72; Si 3.35 -0.70 0.93; O -0.17 -3.10 1.91; O -2.50 -1.94 1.92; O 0.27 -0.12 3.78; O -1.83 3.15 1.64; Si 3.76 1.52 0.27; Si 3.64 -2.04 -1.04; O 2.38 1.46 3.46; Si 1.78 -3.22 -2.50; Si -3.37 -0.87 2.79; Si 1.57 3.30 -2.60; O -4.06 0.30 1.89; Si 3.66 0.00 -2.63; O -2.38 -0.11 3.82; Si -2.03 -3.24 -2.57; Si -1.91 3.31 -2.59; Ni -0.20 2.25 -4.03; Si -0.14 4.54 -0.88; Si 1.70 -1.06 -4.18; Si -3.94 -2.15 -1.17; Si -3.97 0.10 -2.56; Ni 3.64 2.25 -2.01; Si -2.08 -1.09 -4.13; Ni -0.15 -4.38 -1.84; Si -1.05 -0.30 4.72; Ni -3.89 2.32 -1.82; Ni -0.21 -0.08 -4.99; O 4.42 -1.17 2.09; Si 0.25 -4.34 2.86; Si -5.50 0.38 1.09; O 1.15 -3.75 4.06; O -1.05 -1.78 5.33; O 3.64 -3.33 3.23; Si 1.60 1.20 -5.60; O 0.81 4.83 3.38; Si 3.69 1.53 4.45; O -4.50 -1.76 3.54; Si -0.19 -4.36 -4.12; Ni 5.60 -1.05 -1.89; O -0.98 0.82 5.87; Si 3.65 2.26 -4.23; Si -5.81 1.17 -1.11; Si -2.00 1.21 -5.59; O 0.26 3.07 5.23; Si -0.21 -2.22 -5.66; Ni 3.59 0.06 -4.95; Ni 1.72 -3.27 -4.89; Si -3.98 2.26 -4.10; Si 4.96 -2.56 2.72; Ni 1.81 3.40 -4.96; Ni -2.11 -3.30 -4.92; Ni -3.93 0.06 -4.91; Si 2.68 -3.48 4.52; Ni -2.21 3.40 -4.96; Si -0.20 4.49 4.58; O 2.69 -2.18 5.46; O 3.64 0.25 5.42; Si -0.33 2.18 6.45; O -6.55 1.12 2.08; Si 5.50 -1.06 -4.15; Si 3.57 -2.13 -5.68; Si -0.20 4.32 -5.58; O -4.39 1.83 5.32; Si -1.55 -2.90 6.40; Si 3.22 -0.97 6.39; Si -4.00 -2.16 -5.65; Si -0.25 0.04 -7.24; O 5.92 -2.24 3.99; O 2.05 -0.54 7.42; O 0.83 1.78 7.49; O -5.80 -0.43 5.34; O -1.48 3.06 7.14; O -3.73 0.08 7.05; O -0.29 -3.28 7.33; Si -5.01 0.67 6.25; Si 3.55 0.06 -7.23; Si 1.67 -3.26 -7.21; O -2.81 -2.34 7.24; Si 1.67 3.33 -7.23; Si -2.14 -3.30 -7.21; Si -5.85 1.16 -5.66; Si -4.01 0.06 -7.21; Si -2.16 3.34 -7.23; Ni 1.65 1.14 -8.01; Ni -0.24 -2.17 -7.98; Ni -2.14 1.16 -8.01; Si 1.34 0.53 8.41; O 4.54 -1.41 7.21; Si -3.44 -1.12 8.09; Si 1.64 -1.07 -8.80; Ni 3.54 -2.15 -8.01; Si -2.14 -1.06 -8.74; Si -0.25 2.23 -8.80; Ni -0.25 4.41 -8.00; O 0.06 -0.09 9.18; Si 0.60 -4.36 8.14; O 7.44 -0.93 5.66; O -6.14 1.29 7.20; O -2.41 -0.83 9.29; Si 3.57 2.24 -8.74; Ni 5.48 1.14 -7.96; Si -0.25 -4.36 -8.75; O 1.62 -3.49 9.05; O 2.36 1.02 9.55; Si -4.06 2.25 -8.78; Si 5.37 -2.48 8.08; O -3.30 3.21 8.90; Ni -5.94 1.14 -7.99; O -4.92 -1.41 8.68; Si -1.16 -0.34 10.19; Si 5.45 -1.05 -8.74; Si 1.63 1.11 -10.35; Si -0.29 -2.17 -10.32; Si -2.20 1.14 -10.35; Si 3.72 1.73 10.03; Si 3.04 -3.55 9.85; O -1.29 -3.56 10.46; Si 3.52 -2.17 -10.35; O 6.46 -1.68 8.97; O -1.72 0.95 11.01; Si -0.29 4.41 -10.35; Ni 1.61 -1.11 -11.12; Ni -2.19 -1.07 -11.03; Ni -0.28 2.20 -11.13; O -0.69 -1.36 11.41; O 3.09 -2.33 10.92; O -4.52 1.63 10.62; Si 5.44 1.13 -10.30; O -0.07 3.85 11.07; Ni 3.55 2.23 -11.04; Ni -0.30 -4.35 -11.04; Si -0.31 -0.03 -11.91; O 4.65 0.79 10.98; Si -5.99 1.14 -10.32; Ni -4.12 2.24 -11.08; O -8.03 1.23 8.92; Si -0.77 -2.98 11.92; Si 3.51 0.04 -11.83; Ni 5.42 -1.06 -11.05; Si 1.65 3.36 -11.79; O -6.24 -0.22 10.82; Si -2.21 3.34 -11.86; Si -2.21 -3.25 -11.90; Si 1.56 -3.31 -12.03; Si -4.09 0.04 -11.91; Si 7.83 -1.71 9.85; Si -2.40 0.93 12.53; Si 1.40 0.82 12.78; Si -5.49 0.92 11.78; Si 3.21 -2.49 12.56; Si -0.55 4.06 12.64; Ni -0.54 -0.33 13.39; Si 5.11 0.82 12.57; Si -2.25 -1.07 -13.45; Si 1.51 -1.21 -13.55; Si -0.41 2.20 -13.51; Ni 1.24 -3.76 13.15; Ni 3.22 -0.34 13.49; Ni 1.31 2.94 13.56; Ni -2.49 3.04 13.44; Ni -4.27 -0.25 13.36; Ni -2.48 -3.56 13.38; Si 3.51 2.26 -13.47; Si -0.40 -4.41 -13.47; Si -4.20 2.27 -13.49; Si 5.35 -1.04 -13.53"}, "notes_on_the_results": {"doubts": ["In its lowest form at the interface the two sides have sheared by 0.4 Å, which one atom couldn't do to a wide interface, so its energy depends on the cell's coverage."]}, "run_times": ["relaxations with the learned potential PET-MAD, which propose the guest's sites, 3 runs (96 to 179 atoms): 85 to 568 s each on 16 vCPUs (AMD EPYC, Intel Xeon).", "r²SCAN relaxation, 12 runs (96 to 179 atoms): 122 to 2,204 s each on 8 vCPUs (AMD EPYC, AMD EPYC 9755, Intel Xeon).", "r²SCAN single point, with a search for lower electronic states, in the DFT code, 2 runs (96 atoms): 524 to 669 s each on 8 vCPUs (AMD EPYC, Intel Xeon).", "PBEsol stresses of the perfect crystal, for its lattice, in the DFT code (3 atoms): 6 s on 16 vCPUs (AMD EPYC).", "PBEsol single point, with a search for lower electronic states, in the DFT code, 2 runs (96 atoms): 288 to 374 s each on 8 vCPUs (AMD EPYC 9755, Intel Xeon).", "RPBE stresses of the perfect crystal, for its lattice, in the DFT code (3 atoms): 6 s on 16 vCPUs (AMD EPYC).", "RPBE single point, with a search for lower electronic states, in the DFT code, 2 runs (96 atoms): 368 to 620 s each on 8 vCPUs (Intel Xeon).", "r²SCAN single point, with a search for lower electronic states, in the DFT code, 7 runs (179 atoms): 586 to 3,480 s each on 16 vCPUs (AMD EPYC, AMD EPYC 9755, Intel Xeon).", "PBEsol single point, with a search for lower electronic states, in the DFT code, 3 runs (179 atoms): 385 to 541 s each on 16 vCPUs (AMD EPYC, AMD EPYC 9755).", "RPBE single point, with a search for lower electronic states, in the DFT code, 3 runs (179 atoms): 345 to 550 s each on 16 vCPUs (AMD EPYC, Intel Xeon).", "r²SCAN relaxation (179 atoms): 273 s on 16 vCPUs (AMD EPYC).", "r²SCAN relaxation, 2 runs (179 atoms): 18 to 20 s each on one H100.", "r²SCAN single point, with a search for lower electronic states, in the DFT code (179 atoms): 63 s on one H100.", "PBEsol single point, with a search for lower electronic states, in the DFT code (179 atoms): 33 s on one H100.", "RPBE single point, with a search for lower electronic states, in the DFT code (179 atoms): 35 s on one H100."]}